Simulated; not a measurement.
{"property": "local vibrational modes of a defect", "host": "bulk 2H-MoS₂", "formula": "MoS2", "defect": "F on a site of S paired with an interstitial H", "symbol": "F_S–H_i", "charge": "-1", "space_group_of_the_host": "P6_3/mmc", "series": ["Local modes of an interstitial H paired with another defect, in bulk 2H-MoS₂", "Local modes of F_S–H_i in bulk 2H-MoS₂, by charge", "Local modes of F_S–H_i(-1) across hosts"], "method": "Every value is calculated by DFT, and not measured, in the plane-wave PAW program VASP 6.6.1, and is in the meta-GGA r²SCAN unless it's under another method's name. The cell has 72 sites, on the measured lattice (Physical Review B 65, 0921051, 2002), with one mean-value k-point, a cutoff of 500 eV and the PAW files F_GW_new, H_GW, Mo_sv_GW and S_GW. Its charge has a uniform background, and its forces no correction for that. Each run began with a rough one in PBEsol, from neutral atoms, whose mismatch in charge can set off a BRMIX warning there. The form and spin that it starts from were the lowest at this charge in HSE06, in a search of many sites, shapes and spins in our DFT code, on an earlier build, in which this charge is stable for some Fermi levels. That leaves out states whose carrier spreads into the host's bands. Such a search misses a lower form in about 4% of cases. r²SCAN relaxed that start, and moved each light atom (H#1 and F#2) by ±0.02 Å along three axes. The other force constants began as the perfect supercell's in r²SCAN, with guessed springs for new bonds. Those that a local mode needs were then calculated, by further moves along it, until at least 95% of it lay along calculated moves. That analysis is by our own code. To compare methods, the screened hybrid HSE06 and the GGAs PBEsol and RPBE were each set to relax the defect in that cell, and to move it there along the highest of those modes, up to three (only the highest of a degenerate set), allowing for a small change in their shape. All keep that one lattice. Each method's own would change its values. There is no dispersion term, spin–orbit coupling, temperature or zero-point expansion of the lattice.", "lab_check": "For modes of H, r²SCAN passed a check against 43 measured lines, mostly stretches, in Si, Ge, III–V and II–VI compounds and oxides. Taking the anharmonic fundamental where one is given, it was 3.3% off on average and 12% at worst, and its changes between defects in one host were 15% off, with the right sign in all 61 that were over 3%. Ten of those stretches have only a harmonic value, which was 5% too high on average. With the same anharmonic shifts, HSE06 was about 4% off (mostly too high), PBEsol 6% (mostly too low) and RPBE 3%. For modes of heavier atoms, r²SCAN passed a check against 45 measured lines in semiconductors, with none in an oxide. It found no mode for one. Its harmonic values of the rest were 2.0% off on average and 9% at worst, and its changes between defects in one host were 8% off, with the right sign in 269 of the 270 that were over 3%. HSE06 was about 2% off, and PBEsol and RPBE 3 to 4% too low. Over both H and heavier atoms, 45 isotope shifts were 4.6% off. Most of the measured lines were read in abstracts, reviews and tables, and no mode in a gap of the host's bands was among them.", "known_error": "In 95 defects in oxides, nitrides and other crystals with wide gaps, a cell of about twice this size changed local modes by 0.5% on average and 2.6% at most, but for one that relaxed otherwise. A 2×2×2 k-mesh changed those of about 120 defects by 0.2% on average and 3% at most. Harder PAW files at 950 eV changed 115 defects' modes by 0.5% on average and 7% at most. Moving every atom changed three defects' by at most 0.2%. A mode near a band's edge can count as local in one cell and not in another, and one can be missed if it's weakly localised, above all in a gap, or if it lies mostly on a displaced neighbour. Under 1,000 cm⁻¹ HSE06's values, which come from its forces, are now and then rough. ", "definitions": "A local mode here lies outside the perfect crystal's phonon bands (over 1% above their top, or in a gap and 2.5% clear of them), and has at least 30% of its kinetic energy on the light atoms and their neighbours. The defect's other atoms may have modes of their own, which are given apart, and only where they were calculated and lie over 2% above the bands. The point group is that of the atoms within about 3 Å of the defect, to 0.05 Å. Modes that it makes degenerate are given as one, at their mean, since the cell's shape and its k-points can split them, and can lower the point group too. Wavenumbers are harmonic unless they're called anharmonic, and are for each element's commonest isotope. Whether a mode shows in infrared absorption or Raman scattering isn't calculated. A light atom's force constants and own wavenumbers are with every other atom held, along its three principal axes, and aren't lines of a spectrum. Its quartiles are those of the wavenumbers among which its kinetic energy along that axis is shared once all atoms move. Inside the host's bands these are rough, since they rest mostly on the perfect crystal's force constants, and are no sharp lines. A small v is a vacancy.", "structure_in_r²SCAN": {"shape": "One H lies between the sites, with 2 Mo at 1.84 Å and 1 F at 1.87 Å. One F lies 0.75 Å from a 3-fold site of S, with 1 H at 1.87 Å, 1 Mo at 2.06 Å and 2 S at 2.67 Å. Those two atoms are 1.87 Å apart.", "point_group": "Cs", "atoms_Å": {"H#1": "0.000 0.000 0.000", "F#2": "-1.356 -0.791 1.010", "Mo#3": "-0.669 1.430 -0.943", "Mo#4": "0.905 -1.302 -0.939", "Mo#5": "-2.336 -1.353 -0.709"}, "largest_force_left_eV/Å": 0.01}, "electrons_in_r²SCAN": {"net_spin_μB": 1, "moments_in_the_atoms'_spheres_μB": {"Mo#3": 0.4, "Mo#4": 0.4}, "least_gap_within_one_spin_at_the_k_point_eV": 0.63, "energies_of_other_net_spins_above_it_unrelaxed_eV": {"3 μB": 1.35}}, "top_of_the_host's_phonon_bands_in_r²SCAN": "476 cm⁻¹, from the force constants of a perfect cell of 120 sites. Those lack the long-range field of the longest longitudinal optical waves, which may lie higher, or in a gap. Without that field a gap among the optical bands can also close, and a mode in it then isn't listed.", "local_modes": [{"r²SCAN_wavenumber_cm⁻¹": 1235, "degeneracy": 1, "lies": "159% above the host's phonon bands", "shares_of_its_kinetic_energy": {"H#1": 0.99}, "moves_for_a_longest_of_1": {"H#1": "0.17 0.16 -0.97"}, "changes_of_bonds_with_those_moves": {"H#1–Mo#3": -0.57, "H#1–Mo#4": -0.47, "H#1–F#2": 0.73}, "direction_of_H#1's_move": "13° from the c axis", "isotopes_in_r²SCAN": [{"change": "D in place of H at H#1", "wavenumber_cm⁻¹": 879, "shift_cm⁻¹": -355.6, "ratio_of_H's_to_D's": 1.405}], "by_method_cm⁻¹": {"r²SCAN": 1235, "HSE06": 1239, "PBEsol": 1179, "RPBE": 1200}, "methods'_range_as_%_of_their_mean": 4.9}, {"r²SCAN_wavenumber_cm⁻¹": 1119, "degeneracy": 1, "lies": "135% above the host's phonon bands", "shares_of_its_kinetic_energy": {"H#1": 0.98}, "moves_for_a_longest_of_1": {"H#1": "-0.51 0.86 0.05"}, "changes_of_bonds_with_those_moves": {"H#1–Mo#3": -0.83, "H#1–Mo#4": 0.89}, "direction_of_H#1's_move": "87° from the c axis", "isotopes_in_r²SCAN": [{"change": "D in place of H at H#1", "wavenumber_cm⁻¹": 800, "shift_cm⁻¹": -319.3, "ratio_of_H's_to_D's": 1.399}], "by_method_cm⁻¹": {"r²SCAN": 1119, "HSE06": 1099, "PBEsol": 1102, "RPBE": 1106}, "methods'_range_as_%_of_their_mean": 1.8}, {"r²SCAN_wavenumber_cm⁻¹": 872, "degeneracy": 1, "lies": "83% above the host's phonon bands", "shares_of_its_kinetic_energy": {"H#1": 0.97}, "moves_for_a_longest_of_1": {"H#1": "0.85 0.48 0.23"}, "changes_of_bonds_with_those_moves": {"H#1–F#2": 0.72}, "direction_of_H#1's_move": "77° from the c axis", "isotopes_in_r²SCAN": [{"change": "D in place of H at H#1", "wavenumber_cm⁻¹": 626, "shift_cm⁻¹": -245.6, "ratio_of_H's_to_D's": 1.392}], "by_method_cm⁻¹": {"r²SCAN": 872, "HSE06": 875, "PBEsol": 799, "RPBE": 804}, "methods'_range_as_%_of_their_mean": 9.2}, {"r²SCAN_wavenumber_cm⁻¹": 257, "degeneracy": 1, "lies": "in the gap between the host's phonon bands, from 241 to 287 cm⁻¹", "shares_of_its_kinetic_energy": {"F#2": 0.53, "Mo#4": 0.07, "Mo#3": 0.06, "Mo#5": 0.03}, "moves_for_a_longest_of_1": {"H#1": "-0.46 -0.26 0.05", "F#2": "-0.71 -0.42 0.56", "Mo#3": "0.01 0.15 -0.02", "Mo#4": "0.13 -0.07 -0.02", "Mo#5": "-0.06 -0.03 -0.08"}, "changes_of_bonds_with_those_moves": {"H#1–Mo#3": 0.18, "H#1–Mo#4": 0.19, "H#1–F#2": 0.53, "F#2–Mo#5": 0.12}, "direction_of_F#2's_move": "56° from the c axis"}], "light_atoms_in_r²SCAN": [{"atom": "H#1", "neighbours_Å": {"Mo#3": 1.839, "Mo#4": 1.843, "F#2": 1.867}, "principal_axes": [{"axis": "-0.16 -0.16 0.97", "force_constant_eV/Å²": 5.58, "own_wavenumber_cm⁻¹": 1227, "quartiles_cm⁻¹": [1230, 1230, 1230]}, {"axis": "-0.51 0.86 0.05", "force_constant_eV/Å²": 4.55, "own_wavenumber_cm⁻¹": 1108, "quartiles_cm⁻¹": [1120, 1120, 1120]}, {"axis": "0.85 0.48 0.22", "force_constant_eV/Å²": 2.75, "own_wavenumber_cm⁻¹": 861, "quartiles_cm⁻¹": [870, 870, 870]}], "harmonic_zero_point_energy_saved_by_D_meV": 58}, {"atom": "F#2", "neighbours_Å": {"H#1": 1.867, "Mo#5": 2.057}, "angle_between_them_°": 91, "principal_axes": [{"axis": "-0.59 -0.34 -0.73", "force_constant_eV/Å²": 10.6, "own_wavenumber_cm⁻¹": 389, "quartiles_cm⁻¹": [360, 440, 440]}, {"axis": "-0.64 -0.37 0.68", "force_constant_eV/Å²": 5.33, "own_wavenumber_cm⁻¹": 276, "quartiles_cm⁻¹": [220, 260, 260]}, {"axis": "0.50 -0.87 0.00", "force_constant_eV/Å²": 2.31, "own_wavenumber_cm⁻¹": 182, "quartiles_cm⁻¹": [120, 170, 200]}]}], "bonds_by_method_Å": {"mean from H#1 to Mo#3 and Mo#4": {"r²SCAN": 1.841, "HSE06": 1.846, "PBEsol": 1.863, "RPBE": 1.854}, "F#2–H#1": {"r²SCAN": 1.867, "HSE06": 1.883, "PBEsol": 1.845, "RPBE": 1.858}}, "host_crystal": {"primitive_cell_Å": ["3.1690 0.0000 0.0000", "-1.5845 2.7444 0.0000", "0.0000 0.0000 12.3240"], "supercell_matrices": {"72 sites": [[2, 4, 0], [2, -2, 0], [-1, 0, -1]]}}, "run_times": ["r²SCAN relaxation, force constants and local modes, in VASP, in the small cell (73 atoms): 2,907 s on 32 vCPUs (AMD EPYC).", "HSE06 relaxation and displacements, in VASP, in the small cell (73 atoms): 22,049 s on 32 vCPUs (AMD EPYC).", "PBEsol relaxation and displacements, in VASP, in the small cell (73 atoms): 1,108 s on 16 vCPUs (AMD EPYC).", "RPBE relaxation and displacements, in VASP, in the small cell (73 atoms): 1,574 s on 16 vCPUs (AMD EPYC).", "r²SCAN single point at another spin, in VASP, in the small cell (73 atoms): 251 s on 16 vCPUs (AMD EPYC)."]}